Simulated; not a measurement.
{"fragment": "OH", "formula": "HO", "covered_by": "Si*, 18 in the cell, or 16.1 a nm²", "face": "CoSi₂(111)", "about": "Part of a network of reactions for the thermal atomic layer deposition of CoSi2 on itself. The slab was cut from the crystal at rev-vdW-DF2's lattice (a = 5.349 Å), and is 10.7 Å thick, with its lowest 50% of atoms held and Si outermost. In rev-vdW-DF2 it had the lowest surface energy of 18 endings of 9 low-index faces that aren't polar, each in its smallest cell, at chemical potentials midway between those of the film's equilibria with its two neighbouring solids. In rev-vdW-DF2's tests of this slab with Cl, CO and an adatom, a finer k-mesh than the energies' moved an energy of adsorption by up to 0.02 eV (1.6%), a wider cell (where the site was the same) by 0.01 eV (1.2%), and more held layers by 0.09 eV (7.5%), where the percentages are of those energies' mean size.", "method": "Plane-wave PAW DFT in our DFT code. rev-vdW-DF2 made the structures and vibrations, from starts that learned potentials proposed, and r²SCAN+rVV10, optB88-vdW and RPBE are single points on those structures. optB88-vdW is close kin to rev-vdW-DF2, so their agreement shows little. RPBE has no dispersion, so it binds large fragments too weakly, to the slab and to each other. A star marks what is adsorbed. Energies are electronic, with no zero-point energy unless they say so. PET-MAD ran with D3 dispersion. The slab is Co36Si72, with its lowest 54 atoms held, in a cell of 1.12 nm² by 27.5 Å, with a dipole correction. Its k-mesh is 2×2 shifted for structures and 3×3 shifted for energies, which are extrapolated from a Gaussian smearing of 0.2 eV. Each energy had a search for lower electronic states. rev-vdW-DF2's also tested for a magnet, and the other methods have spin only where it found one. In a bond or a structure the slab's atoms are marked (s) and the layer's (l), and z is from the slab's highest atom under the layer alone. Atoms count as bonded within 1.22 times the sum of their covalent radii plus 0.1 Å, and hollows of different stacking aren't told apart. Wavenumbers are with the slab held still, so by the reduced mass the stretch of a bond to one of its atoms is too low, by up to about half where that atom is much the lighter. The layer is held still too, so the stretch of a heavy atom's bond to one of its light atoms can be several times too low. The layer serves as the surface. Its atoms stay near their places in the lowest arrangement found in which all touch the slab, and none of the slab's moves by over about 1.8 Å. Each energy is taken against that layer alone. Whatever the equation names is added to the whole layer. Whether such a layer would form, or last at a process's temperature, isn't tested here.", "the_layer_alone_in_rev-vdW-DF2": {"copies_by_their_bonds": {"Si to 1 Si": 9, "Si to 1 Co and 3 Si": 9}, "contacts_of_bonding_length_between_copies": {"Si–Si": 27}}, "known_errors": ["Against 9 binding energies of H, O and small molecules on Ru, Rh and Ir, derived from measurements, the mean absolute error was 0.33 eV (29% of the mean size) in rev-vdW-DF2, 0.49 (43%) in r²SCAN+rVV10, 0.33 (29%) in optB88-vdW and 0.29 (25%) in RPBE. In rev-vdW-DF2, all of them were too strong. RPBE's error is mostly that of NH₃ and two alkanes, which it binds too weakly or not at all. In rev-vdW-DF2, 7 differences between them of over 0.2 eV (0.61 on average) were 25% off, and 100% had the right sign. So rev-vdW-DF2 missed our pass mark (0.2 eV and 25%, with differences under 50% off and 85% right in sign). Trends between faces are barely tested. No measured case had a halogen, a precursor or a large ligand, or was on Mo or a compound.", "That check is of clean faces. Among spectators only two values were checked, water's binding among O on Ru and CO's barrier to burning among O on Rh (with 0.44 of a layer, against the measured 0.5), and the mean absolute error was 0.18 eV (20% of the mean size) in rev-vdW-DF2, 0.33 (37%) in r²SCAN+rVV10, 0.18 (21%) in optB88-vdW and 0.27 (30%) in RPBE. These are too few for a pass.", "A lower arrangement may exist. A fragment that is no step's reactant has seldom had such a start.", "Of 161 random states and tops on covered faces, a search twice as long from another seed found one lower by over 0.1 eV for 29 (18%), by 1.12 eV at most, and only a higher one for 25. It found one for 1 of the 2 that had none.", "In 14 random cases with no spin in the narrower cells, VASP's r²SCAN+rVV10 gave the saddles' heights over their two ends within 0.008 eV of this program's on average (1.0% of their mean size), and 0.04 eV at worst."], "search": "The learned potential PET-MAD relaxed 32 starts, and then 16 changes to the lowest. Another learned potential relaxed the lowest again, with more starts. DFT relaxed 3 of the proposed structures.", "reaction": "H2O(g) → OH* + 0.5 H2(g)", "its_energy_eV": {"covered": {"rev-vdW-DF2": -1.05, "r²SCAN+rVV10": -1.22, "optB88-vdW": -1.13, "RPBE": -0.76, "range": "0.46 eV, 44% of their mean size (0.17 eV without RPBE)", "signs": "agree"}, "clean": {"rev-vdW-DF2": -0.7, "r²SCAN+rVV10": -0.83, "optB88-vdW": -0.76, "RPBE": -0.38}}, "rise_from_the_clean_face_eV": {"rev-vdW-DF2": -0.35, "r²SCAN+rVV10": -0.39, "optB88-vdW": -0.37, "RPBE": -0.38, "range": "0.04 eV, 11% of their mean size (0.04 eV without RPBE)", "signs": "agree"}, "in_rev-vdW-DF2": {"bonded": "O to 1 Si", "bonded_on_the_clean_face": "O to 1 Si", "bonds_to_the_slab_Å": {"O1–Si(l)": [1.66]}, "own_bonds_Å": {"O1–H2": 0.97}, "bader_charge_e": -0.8, "bader_charges_e": {"O1": -1.37, "H2": 0.58}, "work_function_eV": {"the_layer_alone": 5.13, "with_it": 4.98}, "structure_Å": "O1 0.00 0.00 4.22; H2 -0.72 -0.45 4.71; Si(l) -0.05 -0.04 2.57"}, "run_times": ["a search for a fragment's layers with the learned potential PET-MAD (134 atoms): 4,875 s on 16 vCPUs (AMD EPYC).", "anneals by molecular dynamics, and relaxations with a learned potential, and not DFT (126 atoms): 145 s on one shared H100.", "relaxations with a learned potential, and not DFT, 2 runs (126 to 128 atoms): 2 to 5 s each on one shared H100.", "rev-vdW-DF2 relaxation of a slab in our DFT code, 6 runs (126 to 128 atoms): 51 to 136 s each on 16 vCPUs (AMD EPYC, Intel Xeon).", "rev-vdW-DF2 single point on a slab in our DFT code, with a search for lower electronic states, 3 runs (126 to 128 atoms): 25 to 529 s each on 16 vCPUs (AMD EPYC, Intel Xeon).", "a search for a fragment's poses with the learned potential PET-MAD (128 atoms): 175 s on 16 vCPUs (AMD EPYC).", "r²SCAN+rVV10 single point on a slab in our DFT code, with a search for lower electronic states, 2 runs (126 to 128 atoms): 188 to 237 s each on 16 vCPUs (AMD EPYC).", "optB88-vdW single point on a slab in our DFT code, with a search for lower electronic states, 2 runs (126 to 128 atoms): 59 to 75 s each on 16 vCPUs (AMD EPYC, Intel Xeon).", "RPBE single point on a slab in our DFT code, with a search for lower electronic states, 2 runs (126 to 128 atoms): 54 to 60 s each on 16 vCPUs (AMD EPYC).", "rev-vdW-DF2 force constants of an adsorbate by finite differences in our DFT code (128 atoms): 589 s on 16 vCPUs (Intel Xeon)."]}